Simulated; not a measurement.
{"formula": "Rb2ScInBr6", "space_group": "R-3", "property": "orbital make-up of the electronic states", "method": {"name": "r²SCAN+rVV10, with Löwdin's projections of the states", "program": "our DFT code", "known_error": "In our tests on 61 crystals, our DFT code and VASP agreed within 0.05 eV on a centre and 1 point on a share nine times in ten, but another choice of orbitals often changes a share by 10 to 60% of itself, and typically moves a centre by 0.1 eV, or by 0.3 for an early metal's d and 0.7 for a metal's p."}, "notes": ["Our DFT code projects the states on free atoms' orbitals, made orthogonal by Löwdin's method, and our own script averages over energy, so counts and shares are approximate.", "A shell's centre is the mean energy of the middle 80% of its filled states, over all its element's atoms, and its marks are the means around their 10% and 90% points. Its count includes its share of the bonds, so a formally empty shell has one too.", "Energies are from the valence-band top, and states are counted down to −17 eV. A shell may have gaps between its marks, so its centre is a mean and needn't be a level. Weight in a distant band can pull a mark far out, and the centre too.", "The shares of the highest filled and the lowest empty state are means over any states that are degenerate with them. Those within 0.3 eV can differ, since a flatter band nearby can outweigh that state.", "The rest of the states lies in shells that aren't named, such as most elements' outer s, or in no orbital, as between the atoms. Most metals' empty p shells aren't projected on, so their neighbours' counts and shares take in part of that weight.", "The d shell of Sc is wide enough to take in part of the neighbours' states, so its weight in the filled states can be too high.", "These states are calculated without spin–orbit coupling, which would split Br 4p, In 5p and Rb 4p.", "The remaining notes are on the crystal's structure and ground state.", "The gap of a halide in r²SCAN+rVV10 is typically 25 to 35% too narrow, by our tests."], "values": {"filled_shells": {"Rb 4p": {"electrons_per_atom": 6.0, "centre_eV": -10.42, "lower_mark_eV": -10.5, "upper_mark_eV": -10.4}, "Sc 3d": {"electrons_per_atom": 1.6, "centre_eV": null, "lower_mark_eV": null, "upper_mark_eV": -1.5}, "In 5s": {"electrons_per_atom": 1.9, "centre_eV": -2.3, "lower_mark_eV": -4.8, "upper_mark_eV": -0.1}, "In 5p": {"electrons_per_atom": 0.9, "centre_eV": null, "lower_mark_eV": null, "upper_mark_eV": -2.0}, "Br 4p": {"electrons_per_atom": 5.5, "centre_eV": -2.39, "lower_mark_eV": -3.6, "upper_mark_eV": -1.5}}, "shares_within_0.3_eV_of_the_valence_band_top_percent": {"Br 4p": 46, "In 5s": 45, "Sc 3d": 4, "the rest": 4}, "shares_within_0.3_eV_of_the_conduction_band_bottom_percent": {"Sc 3d": 84, "Br 4p": 7, "In 5p": 4, "the rest": 4}, "shares_of_the_highest_filled_state_percent": {"Br 4p": 50, "In 5s": 48, "the rest": 2}, "shares_of_the_lowest_empty_state_percent": {"Sc 3d": 74, "In 5p": 13, "Br 4p": 3, "the rest": 10}}, "structure": {"cell": {"a": 8.236, "c": 17.968}, "sites": [["Rb", "6c", 0, 0, 0.2485], ["Sc", "3a", 0, 0, 0], ["In", "3b", 0, 0, 0.5], ["Br", "18f", 0.0449, 0.4363, 0.7508]], "relaxed_in": "r²SCAN+rVV10", "starting_structure": "a calculated one from the Alexandria database"}, "ground_state": {"method": "r²SCAN+rVV10", "program": "our DFT code", "energy_above_hull_meV_per_atom": 36, "magnetic_order": "none"}, "notes_on_the_results": {"notes": ["Part of Sc 3d lies far down, among the s bands, which pull its lower mark down to −9.7 eV, and can pull its centre too, which comes out at −3.07 eV, so neither is given as a value.", "Part of In 5p lies far down, among the s bands, which pull its lower mark down to −14.6 eV, and can pull its centre too, which comes out at −5.26 eV, so neither is given as a value.", "The highest energy at which Rb 4p holds most of the states is −10.37 eV, and the next band begins 5.25 eV above that."]}, "run_times": {"this_property": ["Our DFT code, r²SCAN+rVV10 single point with density of states (10 atoms, 4×4×4 k-mesh, 9×9×9 k-mesh for the density of states): 12 s on 16 vCPUs (AMD EPYC)."]}}